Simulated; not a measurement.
{"formula": "TiNb2Ga", "space_group": "P4/mmm", "property": "electric field gradients and quadrupole couplings", "method": {"name": "r²SCAN", "program": "dft", "known_error": "In our tests on 74 crystals, 83 quadrupole couplings of various elements lay typically 10% from the measured ones, and within 25% four times in five, though small ones can be far off."}, "notes": ["The gradients are for atoms at rest. Vzz is the tensor's principal value of largest size. A coupling is the size of eQVzz/h, for the isotope's tabulated quadrupole moment Q (Stone, IAEA, INDC(NDS)-0833, 2021)."], "caution": "Some of these results are doubtful; see the notes after them.", "structure": {"cell": {"a": 3.887, "c": 4.441}, "sites": [["Ti", "1a", 0, 0, 0], ["Nb", "2e", 0, 0.5, 0.5], ["Ga", "1c", 0.5, 0.5, 0]], "relaxed_in": "r²SCAN", "starting_structure": "a calculated one from the Alexandria database"}, "values": {"sites": {"Ti": {"Vzz_1e21_V_per_m2": -5.15, "asymmetry": 0.0, "isotope": "49Ti", "quadrupole_coupling_size_MHz": 30.8, "highest_NQR_line_MHz": 6.59}, "Nb": {"Vzz_1e21_V_per_m2": -4.0, "asymmetry": 0.7, "isotope": "93Nb", "quadrupole_coupling_size_MHz": 31.0, "highest_NQR_line_MHz": 4.95}, "Ga": {"Vzz_1e21_V_per_m2": -2.39, "asymmetry": 0.0, "Vzz_axis": "along c", "isotope": "69Ga", "quadrupole_coupling_size_MHz": 9.87, "highest_NQR_line_MHz": 4.93}}}, "ground_state": {"method": "r²SCAN", "program": "dft", "energy_above_hull_meV_per_atom": 70, "magnetic_order": "none"}, "notes_on_the_results": {"notes": ["By Löwdin's projections, Ga's p orbital along the axis of Vzz holds 0.95 electrons, and the two across it 0.87 each on average. These counts move charge from anions to cations, so they compare only between sites with like neighbours, and to about 0.03 electron. In our tests an imbalance of under 0.2 electron followed the gradient poorly.", "At Ti and Nb, a coarser mesh of k-points may change the gradient by up to a quarter, or by 0.04 × 10²¹ V/m² where it is small."]}, "run_times": {"this_property": ["r²SCAN single point with electric field gradients (4 atoms, 14,994 k-points): 19 s on 16 vCPUs (AMD EPYC).", "r²SCAN single point with electric field gradients (4 atoms, 5,850 k-points): 22 s on 4 vCPUs (Intel Xeon).", "r²SCAN single point (4 atoms, 3,136 k-points): 27 s on 4 vCPUs (Intel Xeon).", "Together these used 8.3 vCPU-minutes."]}}